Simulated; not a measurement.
{"formula": "La2CoPd3As4", "space_group": "P-4m2", "property": "magnetic moments under pressure", "method": {"name": "r²SCAN, from cells of slightly less and more volume with the shape and atoms relaxed, at 0 K", "program": "dft", "known_error": "In our tests of r²SCAN on three strongly magnetic metals, the net moment's fall with pressure was within 12% of the measured one in two of them, but three times too small in YFe₂, and in 29 crystals whose d ln m/d ln V was 1 or more, another meta-GGA found no magnetic order in half, and typically differed by a factor of two in the rest."}, "notes": ["The remaining notes are on the crystal's structure and ground state.", "r²SCAN puts the magnetic metals Cr, Fe and Co too low in energy beside many of their compounds, so one that has been made can seem unstable, most of all where that element is among its competing phases.", "r²SCAN can give a metal moments that are too large, or that the real one lacks, and can choose the wrong order."], "caution": "The crystal's structure or ground state is in some doubt; see the notes after the results.", "structure": {"cell": {"a": 4.4, "c": 9.956}, "sites": [["La", "2g", 0, 0.5, 0.247], ["Co", "1a", 0, 0, 0], ["Pd", "1b", 0.5, 0.5, 0], ["Pd", "2g", 0, 0.5, 0.6214], ["As", "1c", 0.5, 0.5, 0.5], ["As", "1d", 0, 0, 0.5], ["As", "2g", 0, 0.5, 0.8724]], "relaxed_in": "r²SCAN", "starting_structure": "a calculated one from the Alexandria database"}, "values": {"log_moment_slope_with_log_volume": 0.64, "hydrostatic_bulk_modulus_GPa": 112}, "ground_state": {"method": "r²SCAN", "program": "dft", "energy_above_hull_meV_per_atom": 48, "magnetic_order": "antiferromagnetic", "kind_of_order_is_decided_in_this_method": false}, "notes_on_the_results": {"notes": ["With 2% less and more volume (steps of 0.02 in ln V), and the shape and atoms relaxed, in the same magnetic order, the pressure changes by +2.36 and −2.14 GPa, which is a bulk modulus of 112 GPa. Each 1% of volume changes a by 0.37% and c by 0.25%.", "The integral of the spin density's size, which is 0.22 μB per atom, changes by −1.31% when squeezed and by +1.24% when stretched, so d ln m/d ln V is 0.64.", "The remaining notes are on the crystal's structure and ground state.", "The magnetic order is undecided, since the lowest states are too close to rank with confidence."]}, "run_times": {"this_property": ["r²SCAN relaxation in a fixed cell, 5 runs (20 atoms, 256 k-points, spin-polarised): from 1.8 min (2 steps) to 4.5 min (3 steps) on 16 vCPUs (Intel Xeon), summing to 16 min."]}}